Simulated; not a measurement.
{"material": "amorphous SiO₂/largely crystalline HfO₂ with an oxide layer of 75% W and 25% Ce", "family": "dipole layers between amorphous silica and largely crystalline hafnia", "design": {"dopant": "W", "codopant": "Ce", "share": 25}, "added_cations_1e14_per_cm2": {"Ce": 1.81, "W": 5.44}, "method": "Learned potentials made this structure. NEP89 quenched the two films, and PET-MAD relaxed them, and then, with every mass set to 25 u, melted the middle of the stack at 5000 K, held it at 3200 K for 4.5 ps, cooled it to 1400 K in 9 ps and then to 100 K, and relaxed it. r²SCAN at 500 eV (PAW, Γ point, dipole correction) then relaxed it for up to 12 steps, towards 0.12 eV/Å. Atoms tagged 0 stayed where the potentials put them, and those tagged 2 moved as one body. The undoped stacks' and crystalline oxides' values were calculated beforehand in the DFT code, with the same PAW files. A threshold shift is the vacuum step of a blank, which is the same stack with a layer of HfO₂, less this stack's.", "check_against_measurements": "This method missed its check: for six elements, differences between mean shifts were 0.32 V off, where 0.25 was allowed and predicting no change gives 0.44. That supports a large change's direction, and not its size. The other quantities are unchecked. No measured shift was compared for Ce. No measured shift was compared for W.", "limits": "There is no silicon channel, gate metal or fixed charge, and the layer was put at the interface by hand. The potentials have no explicit long-range electrostatics. PET-MAD's energies favour large dipoles more than r²SCAN's do, so it probably exaggerates differences between layers. The slab's free faces can set its gap. The melt's height is fixed by an assumed volume for each oxide, which the added thickness mostly repeats.", "note": "This is one small glass. Its step scatters from glass to glass by 0.6 to 1.2 V, depending on the layer, so only the mean of many is a prediction. A state's shares are as the DFT code divides it among the atoms, and another division would give other shares.", "zero_of_the_shifts": "The blank only adds HfO₂ to HfO₂, which should shift nothing, yet its vacuum step lies 0.26 ± 0.05 V from that of the stack with no layer, for an unknown cause. So the zero of these shifts is unsure by about that much, and those from the blank were mostly more negative than the measured ones.", "threshold_shift_of_all_cells_V": {"mean": -0.38, "standard_error": 0.066, "cells": 123, "mean_from_the_stack_with_no_layer": -0.108}, "r2SCAN": {"vacuum_step_hafnia_less_silica_eV": -0.976, "slab_gap_eV": 1.257, "highest_filled_state_shares": {"O": 0.94, "Si": 0.0, "Hf": 0.06, "Ce": 0.0, "W": 0.0}, "lowest_empty_state_shares": {"O": 0.03, "Si": 0.0, "Hf": 0.0, "Ce": 0.97, "W": 0.0}, "threshold_shift_V": -0.651, "largest_force_left_eV_per_angstrom": 1.17, "dopants": {"Ce": {"effective_coordination_number": 4.35, "oxygen_bond_angstrom": 2.202, "share_of_its_oxygens_on_Si": 0.2, "share_of_its_oxygens_on_Hf": 0.2}, "W": {"effective_coordination_number": 4.64, "oxygen_bond_angstrom": 1.863, "share_of_its_oxygens_on_Si": 0.0, "share_of_its_oxygens_on_Hf": 0.68}}, "Si_O_Si_bridges": 47, "oxygens_on_one_Si": 2, "O_O_bonds": 0}, "structure_from_the_learned_potentials": {"cell_angstrom": [10.5, 10.5, 31.0], "elements": "O O O Si O Si Si Si O O O O O O Si O Si Si O O O O O O Si O Si O O Si Si Si O Si O O O Si Si O O O O O O O O Si O O O Si O Si O O O O O O Si O Si O Si O Si O Si O Si O O O O O O O Hf O O O O O O Hf Hf Hf O Hf O Hf O O Hf O O O O O O O O O O Hf O O Hf O O O O Hf O Hf Hf O O O O Hf O Hf O O Hf O O O Hf Hf O O Hf Hf Hf Hf O Hf Hf O O Hf O O Ce W O O O O O O O O O O O W W W Ce O O O O O W W O O O O", "tags": "101000111111111001111000110001010101111100111011101011100000001001110000112112112122122211111222121211211222112211112222212112211111212222212221111111111111111111111111111111", "positions_angstrom": [[5.188, 7.891, 11.616], [4.009, 0.845, 6.017], [1.286, 1.716, 12.366], [4.506, 9.771, 6.132], [3.148, 3.468, 6.484], [2.521, 4.906, 7.08], [3.291, 4.905, 10.014], [9.109, 2.97, 9.536], [5.414, 10.386, 12.573], [7.922, 4.499, 12.82], [9.362, 2.435, 12.724], [10.249, 9.191, 12.448], [2.076, 5.651, 10.74], [8.914, 6.975, 12.605], [5.309, 1.49, 12.394], [4.399, 2.02, 8.377], [7.486, 9.611, 6.323], [3.979, 1.998, 9.942], [3.765, 1.634, 12.938], [3.034, 0.799, 10.517], [7.534, 9.146, 12.168], [7.993, 0.663, 6.182], [10.472, 0.589, 6.566], [8.596, 8.468, 5.909], [6.03, 9.292, 11.61], [7.082, 6.22, 11.019], [9.773, 7.464, 6.465], [3.448, 8.718, 5.42], [9.188, 4.302, 8.594], [2.584, 0.822, 12.101], [3.411, 1.947, 7.079], [7.599, 6.033, 12.561], [0.634, 7.739, 5.575], [0.265, 2.906, 12.038], [2.069, 1.305, 7.738], [2.289, 9.745, 12.44], [1.392, 7.152, 12.749], [8.94, 8.434, 11.886], [1.83, 5.622, 12.356], [7.9, 2.985, 10.624], [2.666, 6.396, 6.372], [0.243, 10.16, 8.962], [9.071, 8.418, 10.262], [3.135, 3.333, 10.287], [0.782, 4.373, 12.574], [9.349, 5.873, 6.392], [5.951, 9.81, 10.069], [1.209, 8.595, 12.022], [1.154, 8.277, 10.406], [8.902, 1.745, 8.46], [5.314, 1.977, 10.84], [9.834, 4.478, 7.106], [4.689, 5.45, 10.594], [7.915, 2.996, 12.268], [10.483, 2.929, 10.416], [1.863, 9.152, 7.261], [10.144, 7.732, 8.041], [6.03, 9.548, 5.55], [9.42, 3.087, 6.3], [0.948, 4.583, 7.254], [9.185, 1.55, 6.86], [3.348, 5.159, 8.438], [5.636, 6.726, 10.538], [7.209, 9.273, 7.886], [2.166, 7.961, 6.146], [6.646, 2.226, 12.949], [10.419, 8.618, 9.386], [6.486, 6.441, 13.657], [1.078, 0.036, 7.622], [4.611, 9.432, 7.729], [5.838, 8.989, 8.684], [5.655, 7.423, 9.072], [3.397, 9.75, 19.964], [8.618, 5.82, 16.55], [1.578, 4.325, 25.527], [7.191, 8.897, 16.869], [5.713, 7.897, 21.941], [4.017, 0.816, 25.577], [9.785, 0.875, 20.34], [8.179, 4.415, 21.701], [1.613, 2.579, 23.57], [3.971, 7.713, 18.166], [1.577, 0.825, 25.524], [6.83, 7.82, 25.528], [8.658, 2.508, 20.086], [5.455, 4.319, 24.054], [0.206, 4.322, 24.052], [8.123, 6.068, 25.152], [8.205, 7.754, 21.396], [7.25, 2.649, 21.507], [2.94, 7.856, 21.641], [1.611, 6.007, 21.428], [3.976, 2.379, 19.61], [4.02, 4.318, 25.578], [5.454, 0.818, 24.055], [9.268, 0.821, 25.58], [5.554, 0.686, 21.872], [1.615, 9.57, 23.57], [9.477, 8.081, 18.145], [9.27, 4.32, 25.577], [0.588, 9.649, 20.055], [0.47, 7.845, 21.93], [9.586, 2.573, 23.762], [9.673, 0.986, 18.172], [4.448, 3.983, 15.27], [8.121, 9.568, 25.153], [9.591, 9.573, 23.764], [4.338, 2.568, 23.764], [7.119, 9.584, 21.433], [6.314, 3.946, 18.887], [6.865, 6.071, 23.568], [9.589, 6.071, 23.758], [5.837, 6.14, 16.776], [4.472, 4.476, 19.998], [2.976, 6.132, 19.831], [9.802, 8.079, 20.217], [8.12, 2.57, 25.154], [4.34, 9.567, 23.762], [6.866, 9.565, 23.571], [6.829, 4.322, 25.524], [1.579, 7.819, 25.521], [7.706, 2.395, 18.305], [1.616, 6.067, 23.565], [10.012, 5.728, 18.079], [0.565, 4.294, 21.955], [4.34, 6.068, 23.761], [0.204, 0.824, 24.054], [6.348, 1.585, 19.797], [8.252, 0.774, 21.839], [5.666, 4.162, 21.748], [1.967, 9.671, 21.504], [1.767, 2.675, 21.436], [9.271, 7.818, 25.574], [0.557, 0.882, 21.964], [0.207, 7.819, 24.049], [5.458, 7.817, 24.054], [2.871, 6.067, 25.15], [2.87, 2.57, 25.153], [4.02, 7.817, 25.578], [7.11, 5.978, 21.401], [2.871, 9.567, 25.152], [6.863, 2.568, 23.571], [6.827, 0.819, 25.524], [4.412, 7.876, 20.279], [0.084, 6.195, 20.009], [5.568, 6.195, 20.048], [4.632, 6.091, 14.563], [4.609, 0.734, 20.183], [7.348, 0.65, 17.362], [6.996, 3.543, 16.643], [4.791, 8.83, 15.796], [2.993, 4.261, 21.383], [3.224, 5.41, 13.145], [0.833, 2.257, 19.699], [5.761, 9.516, 19.939], [5.436, 0.957, 15.537], [9.312, 3.729, 18.035], [10.45, 2.364, 15.985], [9.664, 9.816, 16.046], [0.547, 2.649, 17.551], [2.897, 6.362, 17.73], [5.632, 10.093, 16.651], [4.37, 2.744, 16.765], [3.776, 4.669, 17.991], [2.958, 6.394, 15.95], [8.518, 9.773, 19.787], [1.23, 6.977, 17.836], [2.259, 2.101, 17.262], [7.157, 5.22, 17.446], [8.777, 9.712, 17.474], [1.082, 4.458, 17.596], [4.683, 0.389, 18.016], [8.014, 5.919, 19.03], [3.101, 1.004, 21.51]]}, "structure_after_r2SCAN": {"cell_angstrom": [10.5, 10.5, 31.0], "elements": "O O O Si O Si Si Si O O O O O O Si O Si Si O O O O O O Si O Si O O Si Si Si O Si O O O Si Si O O O O O O O O Si O O O Si O Si O O O O O O Si O Si O Si O Si O Si O Si O O O O O O O Hf O O O O O O Hf Hf Hf O Hf O Hf O O Hf O O O O O O O O O O Hf O O Hf O O O O Hf O Hf Hf O O O O Hf O Hf O O Hf O O O Hf Hf O O Hf Hf Hf Hf O Hf Hf O O Hf O O Ce W O O O O O O O O O O O W W W Ce O O O O O W W O O O O", "tags": "101000111111111001111000110001010101111100111011101011100000001001110000112112112122122211111222121211211222112211112222212112211111212222212221111111111111111111111111111111", "positions_angstrom": [[5.154, 7.884, 11.58], [4.009, 0.845, 6.017], [1.308, 1.741, 12.373], [4.506, 9.771, 6.132], [3.148, 3.468, 6.484], [2.521, 4.906, 7.08], [3.267, 4.906, 10.012], [9.104, 2.968, 9.531], [5.39, 10.358, 12.535], [7.875, 4.44, 12.819], [9.375, 2.402, 12.724], [10.229, 9.129, 12.48], [2.052, 5.647, 10.728], [8.87, 6.912, 12.616], [5.308, 1.456, 12.388], [4.399, 2.02, 8.377], [7.486, 9.611, 6.323], [3.952, 2.014, 9.936], [3.752, 1.55, 13.006], [3.038, 0.794, 10.527], [7.504, 9.085, 12.178], [7.993, 0.663, 6.182], [10.472, 0.589, 6.566], [8.596, 8.468, 5.909], [6.018, 9.256, 11.589], [7.054, 6.199, 11.02], [9.773, 7.464, 6.465], [3.448, 8.718, 5.42], [9.188, 4.302, 8.594], [2.56, 0.788, 12.094], [3.411, 1.947, 7.079], [7.525, 5.988, 12.58], [0.634, 7.739, 5.575], [0.252, 2.902, 12.016], [2.069, 1.305, 7.738], [2.254, 9.732, 12.446], [1.417, 7.13, 12.757], [8.92, 8.376, 11.906], [1.801, 5.597, 12.342], [7.898, 2.942, 10.624], [2.666, 6.396, 6.372], [0.243, 10.16, 8.962], [9.068, 8.404, 10.276], [3.082, 3.33, 10.269], [0.714, 4.38, 12.546], [9.349, 5.873, 6.392], [5.955, 9.822, 10.062], [1.19, 8.562, 12.032], [1.133, 8.271, 10.416], [8.902, 1.745, 8.46], [5.263, 2.014, 10.87], [9.834, 4.478, 7.106], [4.67, 5.433, 10.578], [7.919, 2.945, 12.269], [10.477, 2.904, 10.403], [1.863, 9.152, 7.261], [10.144, 7.732, 8.041], [6.03, 9.548, 5.55], [9.42, 3.087, 6.3], [0.948, 4.583, 7.254], [9.185, 1.55, 6.86], [3.348, 5.159, 8.438], [5.613, 6.711, 10.534], [7.209, 9.273, 7.886], [2.166, 7.961, 6.146], [6.684, 2.108, 12.934], [10.408, 8.616, 9.392], [6.402, 6.355, 13.676], [1.078, 0.036, 7.622], [4.611, 9.432, 7.729], [5.838, 8.989, 8.684], [5.655, 7.423, 9.072], [2.781, 8.308, 19.804], [7.847, 4.41, 16.724], [0.955, 2.822, 25.337], [6.397, 7.671, 16.998], [5.076, 6.327, 21.718], [3.394, -0.687, 25.387], [9.118, -0.725, 20.181], [7.626, 2.937, 21.677], [0.99, 1.075, 23.381], [3.222, 6.271, 17.959], [0.954, -0.678, 25.334], [6.207, 6.316, 25.338], [8.21, 1.05, 19.96], [4.832, 2.816, 23.864], [-0.417, 2.818, 23.862], [7.5, 4.565, 24.962], [7.613, 6.265, 21.421], [6.695, 1.225, 21.3], [2.323, 6.322, 21.361], [1.044, 4.498, 21.232], [3.384, 0.964, 19.693], [3.397, 2.815, 25.388], [4.831, -0.686, 23.865], [8.644, -0.682, 25.39], [4.972, -0.735, 21.694], [0.992, 8.066, 23.38], [8.967, 6.736, 17.896], [8.647, 2.817, 25.387], [-0.084, 8.075, 19.905], [-0.168, 6.293, 21.736], [8.963, 1.07, 23.572], [8.942, -0.65, 18.071], [4.916, 3.447, 14.575], [7.498, 8.065, 24.963], [8.968, 8.07, 23.574], [3.715, 1.064, 23.574], [6.528, 8.04, 21.299], [6.207, 2.693, 19.294], [6.242, 4.567, 23.378], [8.966, 4.567, 23.568], [5.345, 5.142, 16.963], [3.895, 2.988, 19.878], [2.432, 4.516, 19.574], [9.088, 6.475, 20.053], [7.497, 1.067, 24.965], [3.716, 8.064, 23.572], [6.243, 8.061, 23.381], [6.206, 2.819, 25.334], [0.956, 6.315, 25.331], [7.259, 1.083, 18.156], [0.992, 4.563, 23.375], [9.559, 4.257, 17.868], [-0.019, 2.766, 21.717], [3.717, 4.564, 23.572], [-0.42, -0.68, 23.864], [5.797, 0.178, 19.558], [7.628, -0.718, 21.649], [5.071, 2.791, 21.622], [1.316, 8.132, 21.309], [1.233, 1.162, 21.282], [8.648, 6.315, 25.384], [-0.066, -0.588, 21.751], [-0.417, 6.316, 23.859], [4.835, 6.314, 23.865], [2.247, 4.564, 24.96], [2.246, 1.066, 24.963], [3.396, 6.314, 25.388], [6.548, 4.455, 21.183], [2.248, 8.063, 24.962], [6.24, 1.065, 23.382], [6.203, -0.685, 25.334], [3.832, 6.432, 20.039], [-0.32, 4.741, 19.72], [5.052, 4.776, 19.634], [4.596, 5.692, 14.61], [4.017, -0.722, 20.076], [6.762, -0.524, 16.94], [6.164, 2.4, 16.913], [4.289, 7.808, 15.533], [2.42, 2.802, 21.284], [3.176, 5.26, 13.099], [0.395, 0.633, 19.402], [5.143, 8.053, 19.832], [4.661, 0.08, 15.536], [8.999, 2.294, 17.877], [10.202, 0.761, 16.092], [8.831, 8.368, 15.71], [0.443, 1.273, 17.542], [2.29, 4.822, 17.536], [5.067, 9.087, 16.559], [3.984, 2.18, 15.731], [3.544, 3.196, 17.804], [2.775, 4.642, 15.792], [7.851, 8.164, 19.7], [0.635, 5.517, 17.336], [2.128, 0.967, 17.029], [6.443, 4.088, 17.826], [8.184, 8.292, 17.264], [0.811, 3.13, 17.503], [4.105, -1.07, 17.982], [7.643, 4.818, 19.229], [2.484, -0.545, 21.43]]}, "run_times": ["melt and quench of 2 cells with the learned potential PET-MAD, 64 runs (174 atoms): 2,205 to 5,605 s each on 4 vCPUs (AMD EPYC, Intel Xeon).", "r²SCAN relaxation, 128 runs (174 atoms): 479 to 16,549 s each on 16 vCPUs (AMD EPYC, Intel Xeon).", "HSE06 single point, 4 runs (174 atoms): 662 to 1,140 s each on 16 vCPUs (AMD EPYC, Intel Xeon)."]}